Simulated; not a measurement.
{"material": "amorphous Ga₀.₅Si₀.₅O₁.₂₇N₀.₃₂ on 4H-SiC", "family": "amorphous insulators on GaN and silicon carbide", "design": {"channel": "4H-SiC", "host": "Si", "guest": "Ga", "share": 0.5, "nitrogen": 0.2}, "what": "one cell of amorphous Ga₀.₅Si₀.₅O₁.₂₇N₀.₃₂", "formula": "Ga24N16O60Si24", "method": "Quenched from the melt with the learned potential PET-MAD, which also gave the vibrations, and relaxed with its cell in r²SCAN (our DFT code). The gap with vibrations is from one snapshot, so its difference from the gap at rest is noisy. A gap is at Γ. It passes over one filled level for every 20 anions, and up to as many empty ones that are spread over fewer than ten atoms. The optical permittivity is from r²SCAN in VASP.", "check_against_measurements": {"summary": "Barriers for holes were compared with 18 photoemission values from three groups, mostly of simple oxides on GaN. A change of insulator within one group's values was 0.63 eV off, against 1.03 eV for predicting no change, but among the metal oxides alone it was hardly better than predicting no change. Barriers for electrons failed the same check (1.6 eV off, no better than no change), and oxynitrides, the interface's own dipole and the other properties are unchecked.", "properties": {"barrier for holes": {"bar": "missed, with an error in a change of 0.63 eV, where 0.5 was allowed and predicting no change gives 1.03", "least_change_taken_as_resolved": "0.65 eV"}}, "failed": {"barrier for electrons": "an error in a change of 1.63 eV, against a bar of 0.50 and 1.60 for predicting no change"}}, "known_limit": "Against 12 measured cases on GaN and SiC, ten of this method's conduction edges were within about 0.8 eV, as often high as low. MgO's was about 3 eV too low, and that of an oxide of Al and Ti 1.5 eV too high. So a change in the barrier for electrons between insulators was no better than predicting none.", "caveats": ["By our own rule, a cell is partly crystallised if its cations' strongest Bragg peak is over half a perfect crystal's. Glassy ones have 0.15 to 0.4 of it, and some lie between.", "The hybrid's gaps of these glasses can miss those of real films by about 2 eV either way. Silica's is 9.9 eV against a measured 8.9 (Afanas'ev and Stesmans, 2000), and MgO's barriers on GaN are 2.3 eV for holes and 0.1 for electrons, against a measured 1.2 and 2.8 (Supardan and colleagues, 2019)."], "quench_ps": 14.4, "partly_crystallised": false, "density_g_cm3": 3.404, "optical_permittivity_zz": 2.847, "gap_ev": {"r2scan": 2.948, "hse06": 4.025, "dielectric_dependent_pbe0": 5.705, "dielectric_dependent_pbe0_with_vibrations": 5.565}, "cations": {"Ga": {"anions_around": 4.0, "median_bond_angstrom": 1.884}, "Si": {"anions_around": 4.0, "median_bond_angstrom": 1.648}}, "largest_force_left_ev_angstrom": 0.029, "structure_from_learned_potential": {"lattice_angstrom": [[12.014, 0.0, 0.0], [0.0, 12.014, 0.0], [0.0, 0.0, 12.014]], "sites_fractional": [["O", 0.6129, 0.0884, 0.3787], ["O", 0.2569, 0.1925, 0.6707], ["N", 0.757, 0.0326, 0.9593], ["O", 0.418, 0.0107, 0.4553], ["N", 0.7381, 0.4756, 0.3086], ["O", 0.8747, 0.9038, 0.3567], ["O", 0.8758, 0.4679, 0.862], ["Si", 0.6001, 0.4755, 0.3434], ["N", 0.4686, 0.9746, 0.2444], ["O", 0.9843, 0.1277, 0.383], ["O", 0.6664, 0.4337, 0.0182], ["N", 0.9387, 0.5874, 0.2585], ["N", 0.9274, 0.2023, 0.7831], ["N", 0.5603, 0.5752, 0.4371], ["Ga", 0.0829, 0.2041, 0.7289], ["O", 0.5521, 0.5093, 0.2144], ["Si", 0.8384, 0.5638, 0.3603], ["Ga", 0.6095, 0.0809, 0.9339], ["Si", 0.066, 0.9327, 0.8271], ["Si", 0.8574, 0.2852, 0.1125], ["O", 0.2536, 0.2758, 0.4628], ["Si", 0.2681, 0.0734, 0.7387], ["Si", 0.3239, 0.2783, 0.5816], ["Ga", 0.1839, 0.4528, 0.7189], ["Si", 0.8242, 0.929, 0.2349], ["Si", 0.2768, 0.2664, 0.3236], ["Ga", 0.718, 0.9804, 0.6062], ["O", 0.3059, 0.4284, 0.9225], ["O", 0.8725, 0.667, 0.6925], ["Ga", 0.8737, 0.1135, 0.9046], ["Ga", 0.8884, 0.6899, 0.1485], ["Ga", 0.7165, 0.4985, 0.1562], ["O", 0.081, 0.9565, 0.5258], ["O", 0.231, 0.2482, 0.0149], ["Si", 0.7114, 0.3361, 0.6036], ["Si", 0.4932, 0.9072, 0.507], ["Ga", 0.2401, 0.817, 0.0101], ["N", 0.1009, 0.4546, 0.0253], ["O", 0.5953, 0.7931, 0.8134], ["O", 0.2518, 0.5872, 0.7645], ["Si", 0.5265, 0.8948, 0.7571], ["O", 0.8689, 0.0508, 0.203], ["Ga", 0.5653, 0.5469, 0.5865], ["N", 0.5844, 0.8615, 0.4086], ["Si", 0.9768, 0.1191, 0.2471], ["O", 0.3732, 0.1703, 0.3151], ["Ga", 0.9705, 0.0558, 0.5222], ["N", 0.161, 0.8437, 0.8784], ["O", 0.0022, 0.7535, 0.517], ["N", 0.7789, 0.6922, 0.3819], ["Si", 0.5922, 0.9703, 0.3121], ["Ga", 0.3383, 0.1418, 0.9935], ["O", 0.7257, 0.2575, 0.1214], ["Ga", 0.0024, 0.4921, 0.1504], ["Ga", 0.4282, 0.9542, 0.0984], ["O", 0.1648, 0.8602, 0.1366], ["O", 0.2818, 0.0369, 0.0958], ["O", 0.532, 0.3537, 0.3453], ["O", 0.6301, 0.233, 0.9215], ["Si", 0.3188, 0.8498, 0.6416], ["O", 0.2476, 0.9888, 0.304], ["O", 0.0767, 0.0576, 0.1838], ["Ga", 0.169, 0.7219, 0.7784], ["Si", 0.5621, 0.6614, 0.8102], ["O", 0.0296, 0.4795, 0.6518], ["O", 0.9115, 0.2445, 0.9925], ["O", 0.3881, 0.8322, 0.0263], ["O", 0.8602, 0.8425, 0.1258], ["Ga", 0.9453, 0.5592, 0.7572], ["Ga", 0.8685, 0.7893, 0.4608], ["O", 0.2996, 0.9854, 0.6455], ["O", 0.0597, 0.6152, 0.8475], ["O", 0.7686, 0.6185, 0.0696], ["O", 0.2967, 0.3982, 0.6354], ["O", 0.0076, 0.6456, 0.0577], ["Si", 0.3729, 0.0324, 0.3293], ["O", 0.8019, 0.8454, 0.6114], ["O", 0.9751, 0.9846, 0.9166], ["Ga", 0.5518, 0.2197, 0.4363], ["O", 0.3963, 0.8173, 0.5362], ["Si", 0.1945, 0.3621, 0.9565], ["N", 0.1959, 0.7831, 0.6367], ["O", 0.6735, 0.2932, 0.4852], ["Si", 0.0734, 0.8397, 0.5912], ["O", 0.5442, 0.0056, 0.8241], ["O", 0.3174, 0.3745, 0.2563], ["O", 0.65, 0.4439, 0.6491], ["Si", 0.1881, 0.9837, 0.181], ["O", 0.3303, 0.0914, 0.8512], ["Si", 0.8724, 0.7973, 0.7245], ["O", 0.5048, 0.3036, 0.0902], ["N", 0.0002, 0.8639, 0.718], ["Ga", 0.4578, 0.3822, 0.2067], ["N", 0.8589, 0.3344, 0.6021], ["O", 0.2251, 0.6494, 0.9868], ["Si", 0.8415, 0.2044, 0.6671], ["O", 0.8809, 0.5232, 0.4834], ["O", 0.8688, 0.4199, 0.109], ["N", 0.5711, 0.9342, 0.6234], ["O", 0.6903, 0.9338, 0.2259], ["N", 0.1165, 0.3395, 0.8252], ["O", 0.3998, 0.839, 0.7505], ["O", 0.1304, 0.0533, 0.7728], ["O", 0.5099, 0.6361, 0.6875], ["Ga", 0.3376, 0.5724, 0.8952], ["Ga", 0.7517, 0.5355, 0.9349], ["O", 0.6777, 0.5963, 0.8264], ["Si", 0.6263, 0.3016, 0.0335], ["Ga", 0.9581, 0.337, 0.8728], ["O", 0.4484, 0.2445, 0.5516], ["Ga", 0.8345, 0.9015, 0.9678], ["O", 0.7106, 0.2324, 0.696], ["N", 0.837, 0.0782, 0.5992], ["Si", 0.9509, 0.425, 0.5433], ["O", 0.4737, 0.6241, 0.9051], ["O", 0.0508, 0.185, 0.5789], ["O", 0.0375, 0.3835, 0.4524], ["Si", 0.1002, 0.5919, 0.9783], ["Ga", 0.086, 0.2445, 0.4354], ["O", 0.8306, 0.8053, 0.8525], ["O", 0.1513, 0.2347, 0.2949], ["Ga", 0.629, 0.7147, 0.4044], ["O", 0.4809, 0.0825, 0.0271], ["O", 0.9424, 0.2443, 0.207]]}, "structure_after_r2scan": {"lattice_angstrom": [[11.963, -0.09, 0.051], [-0.09, 12.04, -0.07], [0.051, -0.07, 11.962]], "sites_fractional": [["O", 0.6129, 0.0864, 0.3785], ["O", 0.2569, 0.1913, 0.6699], ["N", 0.7561, 0.0307, 0.9603], ["O", 0.4166, 0.007, 0.4552], ["N", 0.7404, 0.4735, 0.3095], ["O", 0.8702, 0.9056, 0.3582], ["O", 0.8752, 0.4671, 0.8614], ["Si", 0.6021, 0.4723, 0.3447], ["N", 0.4667, 0.9735, 0.2435], ["O", 0.9832, 0.1272, 0.3828], ["O", 0.669, 0.433, 0.0182], ["N", 0.9407, 0.5904, 0.2611], ["N", 0.9254, 0.2014, 0.7823], ["N", 0.5615, 0.5713, 0.4396], ["Ga", 0.0826, 0.2037, 0.729], ["O", 0.5547, 0.5078, 0.216], ["Si", 0.8396, 0.5639, 0.3625], ["Ga", 0.6105, 0.0805, 0.9337], ["Si", 0.065, 0.9335, 0.8273], ["Si", 0.8585, 0.2865, 0.114], ["O", 0.2536, 0.2773, 0.4643], ["Si", 0.2682, 0.0742, 0.7391], ["Si", 0.3252, 0.2781, 0.5823], ["Ga", 0.1848, 0.4527, 0.7205], ["Si", 0.8226, 0.9293, 0.2352], ["Si", 0.2784, 0.2649, 0.3251], ["Ga", 0.7171, 0.9776, 0.606], ["O", 0.3058, 0.4319, 0.9169], ["O", 0.8748, 0.6664, 0.692], ["Ga", 0.8735, 0.1131, 0.905], ["Ga", 0.8912, 0.6912, 0.1514], ["Ga", 0.7196, 0.498, 0.1576], ["O", 0.083, 0.9585, 0.5256], ["O", 0.2328, 0.2519, 0.0136], ["Si", 0.7099, 0.3335, 0.6047], ["Si", 0.4918, 0.9047, 0.5057], ["Ga", 0.2381, 0.8192, 0.008], ["N", 0.1029, 0.4568, 0.0252], ["O", 0.5962, 0.7964, 0.8142], ["O", 0.2525, 0.5893, 0.7621], ["Si", 0.5248, 0.8939, 0.7569], ["O", 0.8668, 0.0512, 0.2033], ["Ga", 0.5671, 0.5433, 0.5886], ["N", 0.5831, 0.8593, 0.4057], ["Si", 0.9759, 0.1202, 0.2466], ["O", 0.3747, 0.1691, 0.3186], ["Ga", 0.9706, 0.0541, 0.5208], ["N", 0.1587, 0.8451, 0.8772], ["O", 0.0005, 0.7563, 0.5144], ["N", 0.7777, 0.6908, 0.3829], ["Si", 0.5907, 0.9685, 0.3104], ["Ga", 0.3391, 0.1452, 0.9943], ["O", 0.7255, 0.2596, 0.1234], ["Ga", 0.0046, 0.4956, 0.1516], ["Ga", 0.4272, 0.9571, 0.0961], ["O", 0.163, 0.8609, 0.1363], ["O", 0.2814, 0.0398, 0.0964], ["O", 0.5333, 0.3501, 0.3428], ["O", 0.6362, 0.2315, 0.9208], ["Si", 0.3174, 0.8488, 0.6417], ["O", 0.2446, 0.9901, 0.3046], ["O", 0.0749, 0.0576, 0.1818], ["Ga", 0.168, 0.722, 0.7778], ["Si", 0.5658, 0.664, 0.8115], ["O", 0.0307, 0.4784, 0.6512], ["O", 0.9117, 0.2454, 0.9928], ["O", 0.3869, 0.836, 0.0206], ["O", 0.8612, 0.8425, 0.1275], ["Ga", 0.9446, 0.5582, 0.7561], ["Ga", 0.8663, 0.7902, 0.461], ["O", 0.3013, 0.9841, 0.6476], ["O", 0.059, 0.615, 0.8475], ["O", 0.7715, 0.6185, 0.0717], ["O", 0.2992, 0.3971, 0.6387], ["O", 0.0099, 0.6467, 0.0593], ["Si", 0.3716, 0.0313, 0.3301], ["O", 0.7986, 0.8424, 0.6136], ["O", 0.9747, 0.9861, 0.9183], ["Ga", 0.5521, 0.2185, 0.4333], ["O", 0.3942, 0.8144, 0.5352], ["Si", 0.195, 0.3642, 0.9552], ["N", 0.1925, 0.784, 0.6363], ["O", 0.6733, 0.2945, 0.4835], ["Si", 0.0722, 0.8419, 0.5903], ["O", 0.5436, 0.0064, 0.8227], ["O", 0.3191, 0.3722, 0.2571], ["O", 0.646, 0.439, 0.653], ["Si", 0.1864, 0.9849, 0.1809], ["O", 0.3309, 0.0949, 0.8513], ["Si", 0.8711, 0.7963, 0.7255], ["O", 0.5047, 0.3026, 0.0874], ["N", 0.9975, 0.8673, 0.7171], ["Ga", 0.4592, 0.382, 0.2054], ["N", 0.8574, 0.3346, 0.6038], ["O", 0.226, 0.6526, 0.9841], ["Si", 0.8408, 0.2033, 0.6653], ["O", 0.8806, 0.5232, 0.4858], ["O", 0.8714, 0.4205, 0.1107], ["N", 0.5692, 0.9314, 0.6224], ["O", 0.6886, 0.9318, 0.223], ["N", 0.1156, 0.3399, 0.8253], ["O", 0.3978, 0.8361, 0.7507], ["O", 0.1301, 0.0538, 0.7737], ["O", 0.5155, 0.6375, 0.6879], ["Ga", 0.3384, 0.5763, 0.8929], ["Ga", 0.7525, 0.5369, 0.9358], ["O", 0.6817, 0.6007, 0.8281], ["Si", 0.6285, 0.3012, 0.0331], ["Ga", 0.9565, 0.3371, 0.8715], ["O", 0.449, 0.2432, 0.5504], ["Ga", 0.8349, 0.9015, 0.9694], ["O", 0.7083, 0.2282, 0.6932], ["N", 0.8361, 0.0764, 0.5971], ["Si", 0.9503, 0.425, 0.5428], ["O", 0.4759, 0.6262, 0.9061], ["O", 0.0498, 0.186, 0.579], ["O", 0.0353, 0.3825, 0.4494], ["Si", 0.1012, 0.5925, 0.9778], ["Ga", 0.0856, 0.2447, 0.436], ["O", 0.8309, 0.803, 0.8552], ["O", 0.1528, 0.2317, 0.2954], ["Ga", 0.627, 0.7124, 0.4047], ["O", 0.4812, 0.0854, 0.0269], ["O", 0.9427, 0.2447, 0.2078]]}, "run_times": ["r²SCAN and HSE06 on the channel's crystal in our DFT code (8 atoms): 8 s on 16 vCPUs (Intel Xeon).", "melt, quench and vibrations of the glass with PET-MAD, 6 runs (124 atoms): 2,736 to 2,881 s each on 4 vCPUs (AMD EPYC).", "r²SCAN relaxation of the glass in our DFT code, 6 runs (124 atoms): 181 to 473 s each on 16 vCPUs (AMD EPYC, Intel Xeon).", "levels of the glass in our DFT code, once with HSE06 and twice with dielectric-dependent PBE0, 6 runs (124 atoms): 323 to 810 s each on 16 vCPUs (AMD EPYC, Intel Xeon).", "melt and quench of the insulator on the channel with PET-MAD, 10 runs (293 atoms): 698 to 1,502 s each on 16 vCPUs (AMD EPYC, Intel Xeon).", "r²SCAN relaxation of the stack in our DFT code, 10 runs (389 atoms): 133 to 384 s each on 16 vCPUs (AMD EPYC, Intel Xeon)."]}